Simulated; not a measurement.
{"formula": "Mg6AuSn2", "space_group": "Immm", "property": "electric field gradients and quadrupole couplings", "method": {"name": "r²SCAN", "program": "dft", "known_error": "In our tests on 74 crystals, 83 quadrupole couplings of various elements lay typically 10% from the measured ones, and within 25% four times in five, though small ones can be far off."}, "notes": ["Spin–orbit coupling is left out, which can move the gradients at and beside Au and Sn. In our tests it moved some heavy elements' by next to nothing, and Bi's in Bi₂Se₃ by over half."], "caution": "Some of these results are doubtful; see the notes after them.", "structure": {"cell": {"a": 4.686, "b": 6.696, "c": 14.071}, "sites": [["Mg", "4g", 0, 0.2276, 0], ["Mg", "8l", 0, 0.2592, 0.3423], ["Au", "2b", 0, 0.5, 0.5], ["Sn", "4j", 0.5, 0, 0.3332]], "relaxed_in": "r²SCAN", "starting_structure": "a calculated one from the Alexandria database"}, "values": {"sites": null}, "ground_state": {"method": "r²SCAN", "program": "dft", "energy_above_hull_meV_per_atom": 58, "magnetic_order": "none"}, "notes_on_the_results": {"notes": ["The gradients are for atoms at rest. Vzz is the tensor's principal value of largest size, in 10²¹ V/m², and η its asymmetry. C_Q is the size of eQVzz/h, for ¹⁹⁷Au, which has spin 3/2 and Q = +547 mb (Stone, IAEA, INDC(NDS)-0833, 2021). A site's number counts its element's sites in the structure's order. None is given as a value, since a gradient at Au didn't settle.", "The gradient at Au didn't settle, since its Vzz of about −2.33 changes by 1.41 on a coarser mesh of k-points.", "Vzz at other sites: Mg1 +0.52 (with η = 0.94, so of unsure sign), Mg2 −0.49, Sn −6.40.", "At another element's site that isn't called unsure, a coarser mesh of k-points may change the gradient by up to a quarter, or by 0.04 × 10²¹ V/m² where it is small."]}, "run_times": {"this_property": ["r²SCAN single point with electric field gradients, 2 runs (9 atoms, 800 eV cutoff): 34 s (960 k-points) and 53 s (1,728 k-points) on 16 vCPUs (AMD EPYC)."]}}